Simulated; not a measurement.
{"formula": "CaAgSbTe3", "space_group": "P2_1/m", "property": "point defect", "of": {"defect": "N on Te's site", "site": ["Te", "2e", 0.5792, 0.25, 0.3379]}, "method": {"name": "r²SCAN+rVV10 supercell at one k-point, searched from several starting structures in PBEsol, corrected for its size, and set against HSE06's band edges", "program": "VASP 6.6.1, with our DFT code for the band edges and the permittivity, and pydefect 0.10.1 for the correction", "known_error": "Twenty-four acceptors' levels were 0.26 eV from measured ones on average, and mostly too deep; formation energies were 0.5 eV off for Schottky and Frenkel pairs, nearly all in halides, and a like calculation of neutral oxygen vacancies was 0.8 eV off."}, "notes": ["Charges from +3 to −1 were calculated, in a supercell of 48 atoms whose images lie 11.6 Å apart. There, at one mean-value k-point, away from Γ, VASP relaxed 19 defect structures with PBEsol, and then, with r²SCAN+rVV10, the best at each charge that the defect held. A relaxation stops, often at its first step in the second functional, once it is predicted to gain under 4 meV more in the first or 8 meV in the second, and that gain is counted. One that runs out of steps may have up to 50 meV left. The size correction (after Kumagai and Oba) uses a static permittivity of 28 to 100 by axis. Of three sites it is on the one that is lowest at a charge of −1, by 0.45 and 0.56 eV in PBEsol. Its other charges were started only there, and on another site its levels may differ.", "Only the nearest neighbours are listed, so longer bonds may be left out.", "The remaining notes are on the crystal's structure and ground state.", "r²SCAN+rVV10 puts Cu's and Ag's filled d levels too high, so such a compound's gap is typically 0.6 to 1.1 eV too narrow, and can close.", "With spin–orbit coupling a gap in r²SCAN+rVV10 is usually too narrow, so it needn't be nearer the real one than the gap without."], "caution": "Some of these results are doubtful; see the notes after them.", "structure": {"cell": {"a": 8.771, "b": 4.334, "c": 9.632, "beta": 102}, "sites": [["Ag", "2e", 0.0758, 0.25, 0.0797], ["Ca", "2e", 0.1802, 0.25, 0.7575], ["Sb", "2e", 0.6698, 0.25, 0.6532], ["Te", "2e", 0.0972, 0.25, 0.3831], ["Te", "2e", 0.5792, 0.25, 0.3379], ["Te", "2e", 0.7372, 0.25, 0.9901]], "relaxed_in": "r²SCAN+rVV10", "starting_structure": "a calculated one from the Alexandria database"}, "values": {"host_band_gap_eV": 1.22, "stable_charges": [0, -1], "transition_levels": [{"charges": "0/-1", "above_valence_band_eV": 0.0, "below_conduction_band_eV": 1.21, "kind": "shallow acceptor"}], "formation_energy_with_fermi_level_at_valence_band_top_eV": {"0": 3.15, "-1": 3.16}, "formation_energy_with_fermi_level_in_mid_gap_eV": 2.55, "growth_for_these_energies": {"favours_the_defect": "most", "chemical_potentials_from_elements_at_0_K_eV": {"N": -1.03, "Te": -0.2}, "in_equilibrium_with": ["the phases into which the crystal would decompose, in its place", "N₂ gas at 1000 K and 1 bar", "solid Sb₂Te₃ from the Materials Project", "solid Sb₈Te₉"]}}, "ground_state": {"method": "r²SCAN+rVV10", "program": "our DFT code", "energy_above_hull_meV_per_atom": 73, "magnetic_order": "none"}, "notes_on_the_results": {"notes": ["Aligned by the mean electrostatic potential, HSE06's valence-band top lies 0.26 eV below r²SCAN+rVV10's, and its conduction-band bottom 0.06 eV above r²SCAN+rVV10's, whose gap is 0.90 eV with the supercell's settings. These values leave out spin–orbit coupling, which narrows the ground state's gap by 0.22 eV. Unless it is said below, a deep level stays put while those edges move, so its depth changes by that edge's shift.", "The level (0/−1) is shallow: no deeper state of its hole was found by a search that began in PBEsol, and a hydrogen-like model with a calculated band mass of 0.52 free-electron masses binds it by under 0.01 eV.", "At a charge of −1, it has 3 Sb at 2.14 Å, where Te had 3 Sb at 2.97 to 3.09 Å and 2 Ca at 3.29 Å (of which 2 Ca are now 4.21 Å away), and lies 1.0 Å off the site.", "These energies put the crystal 73 meV per atom above its competing phases of other formulas, so it is taken as level with them, which narrows the chemical potentials' range or fixes them.", "These numbers aren't settled, and are only for information. With the Fermi level at the valence-band top, the formation energy came out at 4.18 eV at a charge of +3.", "With the Fermi level at the valence-band top, the formation energy is 3.80 eV at a charge of +2 and 4.14 eV at +1. By these runs those charges are never stable, and in a larger cell the defect may not keep them.", "N₂ is taken as no richer than at 1000 K and 1 bar, and all else is at 0 K. No growth is in equilibrium with so unstable a crystal. Its own atoms' chemical potentials are on average 0.07 eV higher than those that are used, and one element's may be many times that, which would shift the formation energies, but not the levels."]}, "run_times": {"this_property": ["Our DFT code, r²SCAN single point, 2 runs (12 atoms): 12 s (30 k-points) and 23 s (120 k-points) on 4 vCPUs (AMD EPYC).", "Our DFT code, r²SCAN single point with band energies (12 atoms, 72 k-points, bands at 92 k-points): 21 s on 16 vCPUs (AMD EPYC).", "Our DFT code, r²SCAN single point with band energies, 3 runs (12 atoms): from 26 s (72 k-points, bands at 21 k-points) to 33 s (70 k-points, bands at 4 k-points) on 4 vCPUs, summing to 88 s.", "Our DFT code, HSE06 single point with band energies (12 atoms, 48 k-points, bands at 4 k-points): 3.1 min on 16 vCPUs (AMD EPYC).", "Our DFT code, HSE06 single point (12 atoms, 48 k-points): 1.9 min on 16 vCPUs (AMD EPYC).", "Our DFT code, r²SCAN DFPT Γ-point phonons, permittivity and Born charges with their ground state (12 atoms, 72 k-points, 216-point k-mesh for the density and further k-points of its own for the field's response): 8.4 min on 16 vCPUs (Intel Xeon).", "pydefect, finite-size charge corrections, 20 runs: 2 to 4 s each on 4 vCPUs, summing to 52 s.", "Its runs, timed or not, include those on the perfect crystal, and any on an element, but not those behind its hull of competing phases."]}}